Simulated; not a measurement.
{"fragment": "AlCpI", "formula": "AlC5H5I", "abbreviations": {"Cp": "cyclopentadienyl, C5H5"}, "face": "CoAl(110)", "about": "Part of a network of reactions for the thermal atomic layer deposition of CoAl on itself. The slab was cut from the crystal at rev-vdW-DF2's lattice (a = 2.839 Å), and is 6.2 Å thick, with its lowest 50% of atoms held and Al and Co outermost. It's the face that NiAl and RhAl have lowest in rev-vdW-DF2, and its surface energy is 5% above that of CoAl's own lowest, (210), at the middle of the film's range of chemical potentials. In rev-vdW-DF2's tests of this slab with Cl, CO and an adatom, a finer k-mesh than the energies' moved an energy of adsorption by up to 0.02 eV (0.8%), a wider cell (where the site was the same) by 0.006 eV (0.3%), and more held layers by 0.04 eV (1.9%), where the percentages are of those energies' mean size. The clean slab has no moment in rev-vdW-DF2, but r²SCAN+rVV10 has a magnetic state that is 41 meV an atom lower, which isn't used.", "method": "Plane-wave PAW DFT. rev-vdW-DF2 made the structures and vibrations, from starts that learned potentials proposed, and r²SCAN+rVV10, optB88-vdW and RPBE are single points on those structures. optB88-vdW is close kin to rev-vdW-DF2, so their agreement shows little, and RPBE has no dispersion, so it binds large fragments too weakly. A star marks what is adsorbed. Each fragment is alone in its cell on a clean face, where a film that grows is crowded and rough. Energies are electronic, with no zero-point energy unless they say so. The slab is Al32Co32, with its lowest 32 atoms held, in a cell of 0.91 nm² by 22.5 Å, with a dipole correction. Its k-mesh is 2×2 shifted for structures and 3×3 shifted for energies, which are extrapolated from a Gaussian smearing of 0.2 eV. Each energy had a search for lower electronic states. rev-vdW-DF2's also tested for a magnet, and the other methods have spin only where it found one. Free molecules and solids were relaxed in rev-vdW-DF2 too, in cells and meshes of their own, and each method has one cutoff for them and the slab. Atoms count as bonded within 1.22 times the sum of their covalent radii plus 0.1 Å, and hollows of different stacking aren't told apart. Wavenumbers are with the slab held still, so by the reduced mass the stretch of a bond to one of its atoms is too low, by up to about half where that atom is much the lighter.", "search": "The learned potential PET-MAD relaxed 112 starts, which were made by docking it at random sites. It then tried 96 changes to the lowest. Another learned potential relaxed 144 more starts. DFT relaxed 2 of the proposed structures.", "known_errors": ["Against 9 binding energies of H, O and small molecules on Ru, Rh and Ir, derived from measurements, the mean absolute error was 0.33 eV (29% of the mean size) in rev-vdW-DF2, 0.49 (43%) in r²SCAN+rVV10, 0.33 (29%) in optB88-vdW and 0.29 (25%) in RPBE. In rev-vdW-DF2, all of them were too strong. RPBE's error is mostly that of NH₃ and two alkanes, which it binds too weakly or not at all. In rev-vdW-DF2, 7 differences between them of over 0.2 eV (0.61 on average) were 25% off, and 100% had the right sign. So rev-vdW-DF2 missed our pass mark (0.2 eV and 25%, with differences under 50% off and 85% right in sign). Trends between faces are barely tested. No measured case had a halogen, a precursor or a large ligand, or was on Mo or a compound.", "In all 26 whole reactions that were checked against tabulated enthalpies (of metal halides, carbonyls and RuO₄), all four methods put the way from the gaseous precursor to the film too far uphill, by a mean 1.6 to 1.9 eV a molecule (47% to 57% of the mean size). Their spread doesn't show this error, and how it's shared among the steps is unknown.", "A random 75 early fragments were searched again, about three times as hard and from another seed. In rev-vdW-DF2 that found a state over 0.1 eV lower (3% of a mean formation energy) in 6 of them, by at most 0.8 eV. The larger ones among them had had about 50 to 65 starts on PET-MAD, where later ones have 112."], "first_starts_that_became_something_else_on_PET-MAD": {"Al(Cp)* + I*": 79, "AlH(cyclo[CCHCHCHCH])* + I*": 1}, "formation_energy_eV": {"reaction": "Al(solid) + 5 CH4(g) + HI(g) → AlCpI* + 8 H2(g)", "rev-vdW-DF2": 1.85, "r²SCAN+rVV10": 2.11, "optB88-vdW": 1.9, "RPBE": 4.06, "range": "2.21 eV, 89% of their mean size (0.26 eV without RPBE)", "signs": "agree"}, "in_rev-vdW-DF2": {"bonded": "Al to 2 Al and 2 Co; C to 1 Co (×2); C to 1 Al and 1 Co (×2); C to 1 Al", "bonds_to_the_slab_Å": {"Al1–Co(s)": [2.42, 2.42], "Al1–Al(s)": [2.54, 2.9], "C2–Co(s)": [2.08], "C4–Co(s)": [2.09], "C4–Al(s)": [2.48], "C6–Co(s)": [2.08], "C6–Al(s)": [2.49], "C8–Co(s)": [2.08], "C10–Al(s)": [2.31]}, "own_bonds_Å": {"C2–C4": 1.45, "C4–C6": 1.5, "C6–C8": 1.45, "Al1–C10": 2.17, "C2–C10": 1.52, "C8–C10": 1.52, "Al1–I12": 2.53}, "bader_charge_e": -0.38, "bader_charges_e": {"Al1": 1.72, "C2": -0.2, "C4": -0.25, "C6": -0.25, "C8": -0.2, "C10": -0.69, "I12": -0.73}, "work_function_eV": {"clean": 5.0, "with_it": 4.8}, "d_band_centre_of_the_bonded_atoms_when_clean_eV": -0.72, "largest_move_of_a_slab_atom_Å": 0.15, "wavenumbers_cm-1": "19 31 99 118 138 165 224 244 293 345 375 425 532 559 722 731 836 838 841 908 914 940 956 968 1026 1033 1140 1204 1244 1286 1313 2868 3026 3032 3039 3044", "poses_and_their_eV_above_it_on_the_structures_mesh": [["Al to 2 Al and 2 Co; C to 1 Co (×2); C to 1 Al and 1 Co (×2); C to 1 Al", 0.0], ["Al to 2 Al and 2 Co; C to 1 Co (×2); C to 1 Al and 1 Co (×2); I to 2 Al and 2 Co", 0.11]], "structure_Å": "Al1 0.00 0.00 1.73; C2 1.79 -2.72 1.88; H3 1.06 -3.36 2.39; C4 3.17 -3.15 1.82; H5 3.52 -4.05 2.32; C6 4.03 -1.92 1.82; H7 5.00 -1.93 2.33; C8 3.16 -0.77 1.88; H9 3.51 0.14 2.39; C10 1.74 -1.23 2.17; H11 1.51 -1.07 3.24; I12 -1.00 0.71 3.95; Al(s) 1.43 -1.01 -0.10; Al(s) -1.87 1.32 -0.04; Co(s) -1.06 -1.00 -0.20; Co(s) 0.59 1.33 -0.20; Co(s) 2.26 -3.32 -0.05; Al(s) 4.75 -3.36 -0.08; Co(s) 3.88 -1.02 -0.05"}, "notes_on_the_results": {"doubts": ["It has a ring that lies on the slab, and holds its Al by only one carbon, so it's well on the way to splitting."]}, "run_times": ["a search for a fragment's poses with the learned potential PET-MAD (76 atoms): 905 s on 16 vCPUs (AMD EPYC).", "relaxations with a learned potential, and not DFT (76 atoms): 19 s on one shared H100.", "rev-vdW-DF2 relaxation of a slab, 3 runs (64 to 76 atoms): 17 to 104 s each on 16 vCPUs (AMD EPYC).", "rev-vdW-DF2 single point on a slab, with a search for lower electronic states, 3 runs (64 to 76 atoms): 11 to 314 s each on 16 vCPUs (AMD EPYC).", "r²SCAN+rVV10 single point on a slab, with a search for lower electronic states, 2 runs (64 to 76 atoms): 62 to 163 s each on 16 vCPUs (AMD EPYC).", "optB88-vdW single point on a slab, with a search for lower electronic states, 2 runs (64 to 76 atoms): 23 to 54 s each on 16 vCPUs (AMD EPYC).", "RPBE single point on a slab, with a search for lower electronic states, 2 runs (64 to 76 atoms): 15 to 37 s each on 16 vCPUs (AMD EPYC).", "rev-vdW-DF2 force constants of an adsorbate by finite differences in the DFT code, 2 runs (76 atoms): 487 to 541 s each on 16 vCPUs (AMD EPYC)."]}